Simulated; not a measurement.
{"formula": "LaRuGa", "space_group": "Pnma", "property": "Mössbauer parameters", "of": {"nucleus": "99Ru"}, "method": {"name": "r²SCAN", "program": "dft", "known_error": "In our tests its isomer shifts missed 11 measured ones by 0.06 mm/s on average, of a range of 1.9."}, "notes": ["The parameters are for atoms at rest. Velocities are for the γ ray of 89.4 keV. The coupling is eQVzz, for the excited level's tabulated quadrupole moment Q of +231 mb (Stone, IAEA, INDC(NDS)-0833, 2021).", "The isomer shift is against Ru metal, from the density at the nucleus by a straight line that is fitted to the measured shifts of 11 sites. Four of those are complex ions, which we calculated in salts of our own choice. We haven't compared this nucleus's calculated couplings with measured ones."], "caution": "The crystal's structure or ground state is in some doubt; see the notes after the results.", "structure": {"cell": {"a": 7.492, "b": 4.761, "c": 6.935}, "sites": [["La", "4c", 0.039, 0.25, 0.1885], ["Ru", "4c", 0.3491, 0.25, 0.951], ["Ga", "4c", 0.1849, 0.25, 0.6179]], "relaxed_in": "r²SCAN", "starting_structure": "a calculated one from the Alexandria database"}, "values": {"sites": {"Ru": {"isomer_shift_mm_per_s": -0.32, "quadrupole_coupling_mm_per_s": 0.74, "Vzz_1e21_V_per_m2": 9.52, "asymmetry": 0.36, "Vzz_axis": "towards a neighbouring La"}}}, "ground_state": {"method": "r²SCAN", "program": "dft", "energy_above_hull_meV_per_atom": 44, "magnetic_order": "none"}, "notes_on_the_results": {"notes": ["By Löwdin's projections, Ru's d orbitals hold 7.48 electrons, and dxy + dx²−y² − (dxz + dyz)/2 − dz² is −0.04, with z along the axis of Vzz. These counts move charge from anions to cations, so they compare only between sites with like neighbours, and to about 0.03 electron. A positive imbalance makes Vzz more positive, but uneven p orbitals, which aren't counted, often outweigh it.", "The remaining notes are on the crystal's structure and ground state.", "The crystal lies 44 meV per atom above another structure of this formula, one built by analogy with a form of LaScGa, in space group P4/nmm."]}, "run_times": {"this_property": ["r²SCAN single point with electric field gradients (12 atoms, 756 k-points): 19 s on 16 vCPUs (AMD EPYC).", "r²SCAN single point with electric field gradients (12 atoms, 350 k-points): 44 s on 4 vCPUs (Intel Xeon).", "r²SCAN single point (12 atoms, 350 k-points): 71 s on 4 vCPUs (Intel Xeon).", "Together these used 13 vCPU-minutes."]}}